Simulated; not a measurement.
{"formula": "SrRh6SiSb3", "space_group": "P-6m2", "property": "electric field gradients and quadrupole couplings", "method": {"name": "r²SCAN", "program": "dft", "known_error": "In our tests on 74 crystals, 83 quadrupole couplings of various elements lay typically 10% from the measured ones, and within 25% four times in five, though small ones can be far off."}, "notes": ["The gradients are for atoms at rest. Vzz is the tensor's principal value of largest size. A coupling is the size of eQVzz/h, for the isotope's tabulated quadrupole moment Q (Stone, IAEA, INDC(NDS)-0833, 2021). A site's number counts its element's sites in the structure's order.", "Spin–orbit coupling is left out, which can move the gradients at and beside Sb. In our tests it moved some heavy elements' by next to nothing, and Bi's in Bi₂Se₃ by over half."], "caution": "Some of these results are doubtful; see the notes after them.", "structure": {"cell": {"a": 7.482, "c": 3.944}, "sites": [["Sr", "1a", 0, 0, 0], ["Rh", "3j", 0.5248, 0.4752, 0], ["Rh", "3k", 0.2111, 0.7889, 0.5], ["Si", "1c", "1/3", "2/3", 0], ["Sb", "3k", 0.8083, 0.1917, 0.5]], "relaxed_in": "r²SCAN", "starting_structure": "a calculated one, made by putting other elements into a structure from the Materials Project or the Crystallography Open Database and relaxing it with the learned potential PET-OMat"}, "values": {"sites": {"Sr": {"Vzz_1e21_V_per_m2": -1.56, "asymmetry": 0.0, "isotope": "87Sr", "quadrupole_coupling_size_MHz": 11.5, "highest_NQR_line_MHz": 1.92}, "Rh1": {"Vzz_1e21_V_per_m2": 1.25, "asymmetry": 0.9}, "Rh2": {"Vzz_1e21_V_per_m2": -1.7, "asymmetry": 0.28}, "Si": {"Vzz_1e21_V_per_m2": -0.25, "asymmetry": 0.0}, "Sb": {"Vzz_1e21_V_per_m2": 11.7, "asymmetry": 0.68, "Vzz_axis": "at right angles to c", "isotope": "121Sb", "quadrupole_coupling_size_MHz": 154, "highest_NQR_line_MHz": 42.9}}}, "ground_state": {"method": "r²SCAN", "program": "dft", "energy_above_hull_meV_per_atom": 0, "magnetic_order": "none"}, "notes_on_the_results": {"notes": ["By Löwdin's projections, Sb's p orbital along the axis of Vzz holds 1.03 electrons, and the two across it 1.13 each on average. These counts move charge from anions to cations, so they compare only between sites with like neighbours, and to about 0.03 electron. In our tests an imbalance of under 0.2 electron followed the gradient poorly.", "At Sr, Rh1, Rh2 and Si, a coarser mesh of k-points may change the gradient by up to a quarter, or by 0.04 × 10²¹ V/m² where it is small.", "Where the asymmetry is near 1, Vzz's sign and axis say little."]}, "run_times": {"this_property": ["r²SCAN single point with electric field gradients (11 atoms, 1,296 k-points): 17 s on 16 vCPUs (AMD EPYC).", "r²SCAN single point with electric field gradients (11 atoms, 637 k-points): 28 s on 4 vCPUs (AMD EPYC).", "r²SCAN single point (11 atoms, 637 k-points): 39 s on 4 vCPUs (AMD EPYC).", "Together these used 9.0 vCPU-minutes."]}}